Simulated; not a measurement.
{"material": "arsenene on MgAl₂Se₄", "family": "stacked monolayers of unlike semiconductors", "design": {"first": "MgAl2Se4", "second": "arsenene"}, "what": "The band offsets of one monolayer on another. The barrier for an electron is the second sheet's conduction edge less the first's, and for a hole the first's valence edge less the second's. Where a sheet's two faces are of different elements, the one named last faces the other sheet. A polar sheet's free structure may be given either way up. No sheet's stability was tested. Structures are Cartesian, in Å.", "method": "The programs are VASP 6.6.1 (our patched build r9) and our DFT code, both without spin polarisation. Each free sheet is relaxed in r²SCAN+rVV10 in VASP, within its structure type, after a rough relaxation in PBEsol. Its band edges against the vacuum are from HSE06 in VASP, plus a shift by spin–orbit coupling. Its r²SCAN edges, which are given for comparison, are also VASP's, without the coupling. For MgAl₂Se₄, the spin–orbit shift is from r²SCAN in VASP. For arsenene, the spin–orbit shift is from r²SCAN in VASP. A slightly strained common cell gives the spacing, the binding and the dipole that joining makes, which is added to the offsets. The stack is relaxed in r²SCAN+rVV10 in VASP, with no dipole correction, and then in our DFT code, with a dipole correction, to forces of 0.03 eV/Å. Its binding and dipole are from single points in r²SCAN+rVV10 in our DFT code, with a dipole correction and without spin–orbit coupling. The common cell stands for a twisted or incommensurate stack, on which the spacing and binding depend. The sheets' mixing of states and screening of each other are left out, as are excitons, and an alloy is one ordered cell. The check against measurements used only VASP, with spin–orbit shifts from r²SCAN, so the steps in our DFT code are untested against measurement.", "check_against_measurements": {"summary": "No barrier for electrons was scored against a measurement in this family. Five between dichalcogenides of Mo, W or Pt were missed by 0.07 eV on average (Baranowski 2017, Li 2021, Catanzaro 2023, Zhao 2024, Zhang 2025). The one that was found for another sheet, from MoS₂ into BN, is converted from two measurements for holes that disagree (Xing 2020, Huberich 2026), and the calculation is 1.3 eV under their mean. The barrier for holes failed its check, mostly through doubtful measurements that it missed by up to 2.8 eV, as from WSe₂ into SnS₂ (Zribi 2019). It was 0.4 to 0.5 eV too small into BN from three dichalcogenides (Ulstrup 2019, Sushko 2020, Magorrian 2022), and 0.4 too large from MoSe₂ into PbI₂ (Xiao 2020). From WS₂ into GaS it is 0.97 eV, against 0.58 for stoichiometric GaS and 0.92 for a sulphur-poor film (Lu 2021). The least change below is a guess from those misses. No binding energy was checked.", "properties": {"barrier for electrons": {"bar": "unchecked", "least_change_taken_as_resolved": "0.6 eV"}}, "failed": {"barrier for holes": "an error in a change of 1.12 eV, against a bar of 0.35 and 1.07 for predicting no change, mostly through three doubtful measurements among nine"}}, "caution": "Some of these results are doubtful; see the notes after them.", "first": {"name": "MgAl2Se4", "formula": "MgAl2Se4", "structure_type": "octahedra between two planes of tetrahedra", "edges_against_the_facing_vacuum_eV": {"r2SCAN": {"valence": -5.153, "conduction": -3.225}, "HSE06": {"valence": -5.462, "conduction": -3.23}, "HSE06_with_spin_orbit_shift": {"valence": -5.329, "conduction": -3.228}}, "edges_in_this_cell's_zone": ["Γ", "Γ"], "gap_eV": 2.101, "least_direct_gap_eV": 2.101, "vacuum_rise_from_far_to_facing_side_eV": 0.0, "before_relaxing": {"symbols": ["Mg", "Se", "Se", "Al", "Al", "Se", "Se"], "cell": [[3.92225, 0.0, 0.0], [-1.961125, 3.396768, 0.0], [0.0, 0.0, 23.64387]], "positions": [[0.0, 0.0, 11.821935], [1.961125, 1.132256, 13.259772], [-0.0, 2.264512, 10.384098], [1.961125, 1.132256, 15.570261], [-0.0, 2.264512, 8.073609], [0.0, 0.0, 16.64387], [0.0, 0.0, 7.0]]}, "relaxed": {"symbols": ["Mg", "Se", "Se", "Al", "Al", "Se", "Se"], "cell": [[3.870182, 0.0, 0.0], [-1.935091, 3.351676, 0.0], [0.0, 0.0, 23.573022]], "positions": [[0.0, 0.0, 11.786511], [1.935091, 1.117225, 13.23052], [0.0, 2.234451, 10.342501], [1.935091, 1.117225, 15.516418], [0.0, 2.234451, 8.056604], [0.0, 0.0, 16.573022], [0.0, 0.0, 7.0]]}}, "second": {"name": "arsenene", "formula": "As", "structure_type": "a buckled honeycomb", "edges_against_the_facing_vacuum_eV": {"r2SCAN": {"valence": -5.662, "conduction": -3.724}, "HSE06": {"valence": -5.839, "conduction": -3.596}, "HSE06_with_spin_orbit_shift": {"valence": -5.713, "conduction": -3.596}}, "edges_in_this_cell's_zone": ["Γ", "0.68 Å⁻¹ from Γ"], "gap_eV": 2.117, "least_direct_gap_eV": 2.726, "vacuum_rise_from_far_to_facing_side_eV": 0.0, "before_relaxing": {"symbols": ["As", "As"], "cell": [[3.5224, 0.0, 0.0], [-1.7612, 3.050488, 0.0], [0.0, 0.0, 15.236379]], "positions": [[0.0, 0.0, 7.0], [0.0, 2.033659, 8.236379]]}, "relaxed": {"symbols": ["As", "As"], "cell": [[3.564019, 0.0, 0.0], [-1.78201, 3.086531, 0.0], [0.0, 0.0, 15.377451]], "positions": [[0.0, 0.0, 7.0], [0.0, 2.057687, 8.377451]]}}, "alignment": "type II, with electrons in arsenene and holes in MgAl₂Se₄, 1.83 eV apart", "barriers_from_first_into_second_eV": {"electron": -0.268, "hole": 0.284}, "stack": {"principal_strains": [[0.0223, 0.0223], [-0.0209, -0.0209]], "spacing_A": 3.673, "rigid_binding_meV_per_A2": 11.27, "rise_of_second_sheet_by_the_dipole_eV": 0.101, "before_relaxing": {"symbols": ["Mg", "Se", "Se", "Al", "Al", "Se", "Se", "Mg", "Se", "Se", "Al", "Al", "Se", "Se", "Mg", "Se", "Se", "Al", "Al", "Se", "Se", "Mg", "Se", "Se", "Al", "Al", "Se", "Se", "Mg", "Se", "Se", "Al", "Al", "Se", "Se", "Mg", "Se", "Se", "Al", "Al", "Se", "Se", "Mg", "Se", "Se", "Al", "Al", "Se", "Se", "As", "As", "As", "As", "As", "As", "As", "As", "As", "As", "As", "As", "As", "As", "As", "As", "As", "As"], "cell": [[10.468244, 0.0, 0.0], [-5.234122, 9.065764, 0.0], [0.0, 0.0, 28.280473]], "positions": [[6.729585, 1.295109, 11.786511], [5.234122, 3.021922, 13.23052], [4.48639, 0.863406, 10.342501], [5.234122, 3.021922, 15.516418], [4.48639, 0.863406, 8.056604], [6.729585, 1.295109, 16.573022], [6.729585, 1.295109, 7.0], [5.981854, 5.180437, 11.786511], [4.486391, 6.907249, 13.23052], [3.738658, 4.748734, 10.342501], [4.486391, 6.907249, 15.516418], [3.738658, 4.748734, 8.056604], [5.981854, 5.180437, 16.573022], [5.981854, 5.180437, 7.0], [2.990927, 2.590218, 11.786511], [1.495464, 4.317031, 13.23052], [0.747731, 2.158515, 10.342501], [1.495464, 4.317031, 15.516418], [0.747731, 2.158515, 8.056604], [2.990927, 2.590218, 16.573022], [2.990927, 2.590218, 7.0], [0.0, 0.0, 11.786511], [8.972781, 1.726812, 13.23052], [2.990927, 8.634061, 10.342501], [8.972781, 1.726812, 15.516418], [2.990927, 8.634061, 8.056604], [0.0, 0.0, 16.573022], [0.0, 0.0, 7.0], [2.243195, 6.475546, 11.786511], [0.747732, 8.202358, 13.23052], [-0.0, 6.043843, 10.342501], [0.747732, 8.202358, 15.516418], [-0.0, 6.043843, 8.056604], [2.243195, 6.475546, 16.573022], [2.243195, 6.475546, 7.0], [-0.747732, 3.885328, 11.786511], [-2.243195, 5.61214, 13.23052], [7.477317, 3.453624, 10.342501], [-2.243195, 5.61214, 15.516418], [7.477317, 3.453624, 8.056604], [-0.747732, 3.885328, 16.573022], [-0.747732, 3.885328, 7.0], [-1.495463, 7.770655, 11.786511], [2.243195, 0.431703, 13.23052], [-3.738659, 7.338952, 10.342501], [2.243195, 0.431703, 15.516418], [-3.738659, 7.338952, 8.056604], [-1.495463, 7.770655, 16.573022], [-1.495463, 7.770655, 7.0], [-3.179414, 6.213843, 21.280473], [-1.434708, 5.206536, 19.903022], [0.31, 6.213843, 21.280473], [2.054707, 5.206536, 19.903022], [3.799415, 6.213843, 21.280473], [5.544122, 5.206536, 19.903022], [-1.434707, 3.191921, 21.280473], [0.31, 2.184614, 19.903022], [2.054707, 3.191921, 21.280473], [3.799414, 2.184614, 19.903022], [5.544122, 3.191921, 21.280473], [7.288829, 2.184614, 19.903022], [0.31, 0.17, 21.280473], [-3.179415, 8.228457, 19.903022], [3.799415, 0.17, 21.280473], [0.31, 8.228457, 19.903022], [7.288829, 0.17, 21.280473], [3.799415, 8.228457, 19.903022]]}, "relaxed": {"symbols": ["Mg", "Se", "Se", "Al", "Al", "Se", "Se", "Mg", "Se", "Se", "Al", "Al", "Se", "Se", "Mg", "Se", "Se", "Al", "Al", "Se", "Se", "Mg", "Se", "Se", "Al", "Al", "Se", "Se", "Mg", "Se", "Se", "Al", "Al", "Se", "Se", "Mg", "Se", "Se", "Al", "Al", "Se", "Se", "Mg", "Se", "Se", "Al", "Al", "Se", "Se", "As", "As", "As", "As", "As", "As", "As", "As", "As", "As", "As", "As", "As", "As", "As", "As", "As", "As"], "cell": [[10.468244, 0.0, 0.0], [-5.234122, 9.065764, 0.0], [0.0, 0.0, 28.802253]], "positions": [[6.727655, 1.295059, 11.815061], [5.230363, 3.020282, 13.224926], [4.484434, 0.862679, 10.406998], [5.227612, 3.01926, 15.515362], [4.488705, 0.863908, 8.115916], [6.719173, 1.287269, 16.533884], [6.732355, 1.295959, 7.098037], [5.979686, 5.180206, 11.815738], [4.483788, 6.907593, 13.227234], [3.736687, 4.748711, 10.40829], [4.48406, 6.909285, 15.518705], [3.741767, 4.749765, 8.116988], [5.983192, 5.178297, 16.523658], [5.984847, 5.180599, 7.098691], [2.988534, 2.588769, 11.815823], [1.493013, 4.320074, 13.225323], [0.746747, 2.156429, 10.408166], [1.488353, 4.319653, 15.51614], [0.750508, 2.159427, 8.116755], [2.979611, 2.595029, 16.532825], [2.993759, 2.591196, 7.098406], [-0.002329, -0.000116, 11.821926], [8.969339, 1.725897, 13.230457], [2.990884, 8.63566, 10.406987], [8.96811, 1.723284, 15.522407], [2.993733, 8.634539, 8.115785], [-0.001035, -9.9e-05, 16.546029], [0.003213, 0.000795, 7.097983], [2.24112, 6.478957, 11.814382], [0.742215, 8.201329, 13.222323], [-0.001167, 6.04313, 10.405179], [0.74203, 8.200054, 15.51284], [0.003067, 6.044451, 8.115039], [2.239248, 6.480702, 16.535725], [2.246899, 6.476371, 7.097732], [-0.746521, 3.883158, 11.815569], [-2.242528, 5.610172, 13.223208], [7.476838, 3.453285, 10.40827], [-2.243747, 5.610167, 15.513788], [7.480528, 3.453648, 8.116912], [-0.752368, 3.88208, 16.539564], [-0.744789, 3.885156, 7.098071], [-1.500016, 7.768589, 11.813815], [2.241111, 0.430314, 13.228949], [-3.742008, 7.339219, 10.407296], [2.238815, 0.431077, 15.520746], [-3.735267, 7.33948, 8.116112], [-1.498133, 7.767356, 16.538687], [-1.492935, 7.771351, 7.097346], [-3.170359, 6.23347, 21.615285], [-1.453512, 5.22086, 20.191406], [0.312699, 6.220914, 21.556168], [2.070278, 5.18133, 20.208974], [3.769808, 6.227619, 21.628367], [5.529642, 5.195872, 20.284451], [-1.402179, 3.208491, 21.584211], [0.322908, 2.187957, 20.173682], [2.05375, 3.170941, 21.601941], [3.837948, 2.189242, 20.246157], [5.55926, 3.184058, 21.676748], [7.28807, 2.219342, 20.232703], [0.303622, 0.172676, 21.561645], [-3.184744, 8.2214, 20.184333], [3.807486, 0.141938, 21.577729], [0.323523, 8.236815, 20.166706], [7.291189, 0.173673, 21.575002], [3.790991, 8.212635, 20.188814]]}}, "notes_on_the_results": {"warnings": ["One barrier is too near zero for this method to settle the type of alignment."]}, "run_times": ["relaxation in r²SCAN+rVV10, in our DFT code (67 atoms): 82 s on 8 vCPUs (AMD EPYC).", "single point in r²SCAN+rVV10, in our DFT code, 3 runs (18 to 67 atoms): 14 to 64 s each on 8 vCPUs (AMD EPYC, Intel Xeon)."]}